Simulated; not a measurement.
{"formula": "CdZnSe2", "space_group": "Cm", "property": "Bader charges", "method": {"name": "r²SCAN+rVV10, with Bader's analysis of the density", "program": "our DFT code", "known_error": "In our tests on over 100 crystals, our DFT code's and VASP's mean charges of an element differed by 0.01 e in the median, and by about 0.3 e at most, in perchlorates, where our DFT code's match a calculation with all the electrons."}, "notes": ["A Bader charge is not an oxidation state: in a salt it's usually smaller, and in an alloy it also counts how the atoms share the space.", "Our own script averages the atoms' charges, and gives any maximum of the density on a bond between two like atoms of a non-metal or metalloid to those atoms.", "The remaining notes are on the crystal's structure and ground state.", "The gap in r²SCAN+rVV10 is typically 20 to 30% too narrow, by our tests."], "values": {"mean_charges_e": {"Cd": 0.8, "Zn": 0.83, "Se": -0.82}, "mean_basin_volumes_Å3": {"Cd": 21.6, "Zn": 14.8, "Se": 32.2}}, "structure": {"cell": {"a": 13.726, "b": 4.123, "c": 7.23, "beta": 99.62}, "sites": [["Cd", "2a", 0, 0, 0], ["Cd", "2a", 0.2438, 0, 0.7335], ["Zn", "2a", 0.4926, 0, 0.484], ["Zn", "2a", 0.7485, 0, 0.2447], ["Se", "2a", 0.1949, 0, 0.0709], ["Se", "2a", 0.4381, 0, 0.7878], ["Se", "2a", 0.6731, 0, 0.5285], ["Se", "2a", 0.9295, 0, 0.3179]], "relaxed_in": "r²SCAN+rVV10", "starting_structure": "a calculated one from the Alexandria database"}, "ground_state": {"method": "r²SCAN+rVV10", "program": "our DFT code", "energy_above_hull_meV_per_atom": 10, "magnetic_order": "none"}, "notes_on_the_results": {"notes": ["The remaining notes are on the crystal's structure and ground state.", "Another structure of this formula, one built by analogy in space group I-42d, lies 5 meV per atom below the crystal."]}, "run_times": {"this_property": ["Our DFT code, r²SCAN+rVV10 single point with Bader charges (8 atoms, 200 k-points): 33 s on 4 vCPUs (AMD EPYC)."]}}